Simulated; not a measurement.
{"formula": "AgBi2IrO8", "space_group": "Cmmm", "property": "plasma frequency and Fermi velocity", "method": {"name": "r²SCAN", "program": "The DFT code and BoltzTraP2 26.3.1", "known_error": "In our tests on 28 metals, its plasma frequencies missed the measured ones by 13% in the median and were mostly too high, most of all in the magnets Fe and FeSn, at 1.7 and 2.6 times the measured."}, "notes": ["BoltzTraP2 interpolated the bands from 1370 irreducible k-points. The sums over the Fermi surface are at 300 K, without spin–orbit coupling. The plasma frequency is Drude's, unscreened. All electrons are taken to have one mean free path λ, which isn't calculated. Correlations that make electrons heavier are left out.", "These are the figures of the magnetic order that is given, and can change much with that order.", "The remaining notes are on the crystal's structure and ground state.", "Without a U, r²SCAN can turn an insulating oxide or halide with moments into a metal.", "The magnetic orders were compared without spin–orbit coupling, which is strong on Ir, and can change which is lowest.", "r²SCAN can give a metal moments that are too large, or that the real one lacks, and can choose the wrong order."], "values": {"plasma_frequency_eV": 1.54, "rms_fermi_velocity_1e5_m_per_s": 3.14, "resistivity_times_mean_free_path_1e-16_ohm_m2": 69.7, "lowest_plasma_frequency_eV": 1.47, "highest_plasma_frequency_eV": 1.62, "resistivity_times_mean_free_path_along_best_axis_1e-16_ohm_m2": 64.6, "resistivity_times_mean_free_path_along_worst_axis_1e-16_ohm_m2": 77.0}, "structure": {"cell": {"a": 6.686, "b": 6.83, "c": 6.978}, "sites": [["Ag", "2a", 0, 0, 0], ["Bi", "4l", 0, 0.5, 0.251], ["Ir", "2d", 0, 0, 0.5], ["O", "4g", 0.3037, 0, 0], ["O", "4h", 0.2876, 0, 0.5], ["O", "8n", 0, 0.182, 0.2853]], "relaxed_in": "r²SCAN", "starting_structure": "a calculated one from the Alexandria database"}, "ground_state": {"method": "r²SCAN", "program": "dft", "energy_above_hull_meV_per_atom": 66, "magnetic_order": "antiferromagnetic"}, "notes_on_the_results": {"notes": ["The plasma frequency is 1.62 eV along c, 1.55 along a and 1.47 along b, with a root mean square of 1.54. On their own k-mesh, these sums have 0.12 states per eV and atom at the Fermi level.", "The resistivity times λ is 64.6 × 10⁻¹⁶ Ω m² along a, 68.6 along c and 77.0 along b, with a harmonic mean of 69.7.", "The remaining notes are on the crystal's structure and ground state.", "The crystal's relaxation began in space group P2/m with 12 atoms in the primitive cell, and ended within 0.03 Å of the higher symmetry of space group Cmmm."]}, "run_times": {"this_property": ["r²SCAN single point with band energies, 10 runs (24 atoms, 288 k-points, spin-polarised): from 61 s (bands at 75 k-points) to 2.2 min (bands at 320 k-points) on 16 vCPUs (AMD EPYC), summing to 17 min.", "BoltzTraP2, band interpolation and Boltzmann transport, 4 runs (24 atoms, 10 bands): from 3 s (75 irreducible k-points) to 9 s (1,370 irreducible k-points) on 4 vCPUs, summing to 19 s.", "Together these used 4.5 vCPU-hours."]}}